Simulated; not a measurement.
{"material": "amorphous Al₃₉Hf₃₇Nb₂₄ oxide", "nominal_atomic_percent": {"Al": 13.33, "Hf": 12.65, "Nb": 8.21, "O": 65.81}, "how_its_cells_were_made": "The learned potential PET-MAD-S 1.6 cooled 6 melts of about 102 atoms (starting temperature 3900 to 4500 K) at 85 to 99 K/ps, with its pressure corrected to DFT's, to 45% of their starting temperature, and then to 300 K in a few ps. VASP, in r²SCAN+rVV10 without spin, then relaxed each glass's atoms and volume at 0 K. Springs kept the hot anions from pairing. So fast a quench leaves more disorder than a real glass has, and the composition may really crystallise or unmix.", "cell": "Number 4 of 6. One cell's values scatter about the glass's.", "atoms_in_the_cell": {"Al": 14, "Hf": 13, "Nb": 8, "O": 67}, "structure": {"method": "A learned potential's quench, last relaxed in r²SCAN+rVV10 by our DFT code.", "cubic_cell_side_angstrom": 10.559, "positions_angstrom": {"Al": [[3.86, 5.25, 5.83], [10.52, 5.62, 1.88], [10.34, 8.04, 2.99], [3.75, 1.95, 5.04], [4.2, 8.33, 5.65], [3.37, 8.07, 10.46], [10.17, 7.43, 5.85], [6.52, 3.07, 3.59], [1.95, 6.87, 4.15], [8.66, 1.69, 9.26], [4.2, 8.26, 2.46], [6.03, 3.78, 9.37], [3.3, 4.14, 3.13], [7.34, 2.64, 0.97]], "Hf": [[8.69, 4.77, 8.42], [6.07, 5.65, 2.14], [5.78, 0.14, 3.73], [8.75, 0.21, 2.24], [5.85, 7.19, 8.0], [4.74, 0.62, 0.37], [3.52, 10.05, 8.06], [7.99, 9.68, 7.4], [3.49, 2.77, 7.88], [2.15, 0.26, 2.41], [8.93, 4.99, 4.66], [7.12, 7.85, 4.42], [1.05, 9.96, 5.88]], "Nb": [[0.92, 4.64, 6.74], [8.26, 7.82, 0.12], [0.57, 6.95, 9.15], [7.09, 2.11, 6.58], [3.6, 5.18, 10.42], [0.59, 10.14, 9.43], [0.34, 2.53, 3.88], [0.96, 2.88, 0.17]], "O": [[5.39, 4.71, 0.38], [9.42, 10.53, 8.8], [9.42, 7.05, 1.66], [7.31, 0.88, 8.3], [9.19, 7.31, 4.32], [9.17, 5.66, 6.58], [2.09, 8.76, 9.25], [3.33, 1.45, 1.39], [7.67, 9.61, 3.5], [7.37, 8.34, 8.95], [2.54, 5.48, 6.99], [3.68, 0.49, 3.87], [3.63, 1.07, 6.61], [10.31, 8.47, 10.09], [0.1, 4.47, 0.58], [3.34, 8.01, 4.04], [1.36, 0.15, 7.79], [7.37, 0.38, 5.88], [3.75, 1.21, 9.16], [4.42, 9.45, 9.91], [3.07, 5.48, 4.26], [1.19, 0.6, 0.24], [2.39, 3.55, 9.71], [4.08, 6.91, 1.21], [4.05, 3.55, 5.99], [7.59, 3.43, 5.03], [6.83, 1.54, 2.52], [0.54, 7.47, 7.42], [2.83, 4.45, 1.48], [4.31, 6.88, 9.28], [9.33, 1.64, 3.63], [9.25, 6.39, 9.54], [0.82, 8.36, 4.62], [2.46, 2.85, 4.01], [1.1, 0.74, 4.42], [0.29, 5.0, 8.49], [5.8, 2.78, 7.74], [5.54, 9.13, 4.87], [8.0, 9.44, 0.87], [0.85, 2.17, 2.03], [7.34, 7.9, 6.44], [6.97, 6.7, 0.65], [1.64, 2.98, 7.07], [2.0, 6.44, 10.28], [5.16, 9.86, 2.0], [2.77, 9.11, 1.53], [8.61, 2.89, 7.47], [6.79, 5.37, 8.38], [0.66, 5.98, 5.22], [9.73, 9.26, 6.37], [4.39, 4.35, 8.81], [5.03, 8.96, 7.34], [7.38, 3.96, 2.16], [10.37, 3.5, 5.43], [4.86, 6.67, 6.16], [5.88, 2.23, 10.56], [5.7, 7.42, 3.02], [10.36, 2.36, 9.41], [10.16, 4.42, 3.14], [2.73, 9.01, 6.38], [7.83, 3.46, 9.83], [7.24, 5.81, 3.93], [8.61, 1.45, 0.58], [1.07, 6.77, 2.63], [5.61, 1.94, 4.78], [5.05, 4.06, 3.17], [10.46, 9.73, 2.42]]}}, "density": {"method": "The volume that VASP's r²SCAN+rVV10 gave after the learned potential's quench.", "known_error": "It was 4% from the measured density (root mean square) in 45 oxide glasses and dense films.", "g_per_cm3": 6.37}, "thermal_conductivity": {"method": "Calculated by the harmonic theory of Allen and Feldman, in r²SCAN+rVV10 without spin, by our plane-wave PAW DFT code. That relaxed the cell's atoms again at its volume, to 0.003 eV/Å, and found its force constants by perturbation theory, at 500 eV and Γ. They were interpolated to 4×4×4 wavevectors, with the long-ranged forces of the Born charges. A mode's diffusivity sums its couplings to the others by the heat flux, and we gave that sum's delta function a Gaussian's standard deviation of 1.3 meV, which is four spacings of the lower half of the modes. The modes have Bose–Einstein statistics, and the structure is frozen at every temperature. Anharmonicity, the long free paths of sound waves, any electrons' heat and a film's interfaces are left out.", "known_error": "It usually reads low, and it failed its check on films. For about 55 bulk oxide glasses at room temperature, it gave a median 0.8 of the measured value, and 0.65 to 1.1 for eight in ten. About a quarter of those were measured as diffusivities, which we multiplied by our own heat capacities. For 19 oxide and nitride films the median was 0.8 too, but that range was 0.5 to 1.6, and it predicted the changes between one laboratory's films no better than assuming none. In–Zn and In–Ga–Zn oxides read 0.45 to 0.75, and no oxide of Hf or Zr could be checked. Other temperatures are nearly unchecked, and the cold values can be much lower still, as Si₃N₄'s was at 100 K.", "at_300_k_w_per_m_k": 0.903, "along_x_y_and_z_at_300_k_w_per_m_k": [0.842, 0.935, 0.93], "by_temperature_w_per_m_k": {"100 K": 0.39, "150 K": 0.573, "200 K": 0.716, "250 K": 0.823, "300 K": 0.903, "400 K": 1.0, "500 K": 1.06, "600 K": 1.1}}, "dielectric_response": {"method": "Perturbation theory in r²SCAN+rVV10 by our DFT code, on a shifted 2×2×2 mesh, with the ions' part from the harmonic modes at Γ. One soft mode can dominate that part in a cell.", "known_error": "These weren't themselves checked against measurements. In 356 oxide cells both constants were a median 2% above those of a method in VASP, whose static constant erred by about 25% against measured oxides. That one was 1.6 to 1.8 times too high for five of nine films with much La or Zr, and only 0.4 to 0.6 of the four highest measured constants, those of Nb₂O₅, SrTa₂O₆, LaLuO₃ and a bismuth borate.", "electronic_dielectric_constant": 4.11, "static_dielectric_constant": 16.0, "mean_born_charges_e": {"Al": 3.12, "Hf": 5.02, "Nb": 5.59, "O": -2.29}}, "run_times": ["r²SCAN+rVV10 relaxation, perturbation theory with a field and Allen–Feldman sums in our DFT code (102 atoms): 832 s on 16 vCPUs (Intel Xeon)."]}